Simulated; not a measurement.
{"formula": "ZrV2", "space_group": "Fd-3m", "property": "sound speeds, the Debye temperature, and rough estimates of the thermal conductivity", "method": {"name": "Christoffel's equation for sound, starting from the crystal as relaxed in revPBE", "program": "dft", "run_in": "revPBE", "by_quantity": ["Debye temperature, longitudinal speed of sound, transverse speed of sound: revPBE, from the elastic constants"], "in_general": "The elastic constants, from strained cells in the ground state's own method, give the speeds and the Debye temperature. Cahill's model gives the conductivity of a glass, and Slack's formula a rough one for the crystal, with no scattering calculated and the anharmonicity guessed from Poisson's ratio. In our test on 51 measured crystals, with r²SCAN's elastic constants, Slack's was typically off by a factor of 2.6, either way. The ground state's own program gives the stresses. Our own scripts fit the elastic constants to them, and apply the published formulas."}, "structure": {"origin_choice": 2, "cell": {"a": 7.395}, "sites": [["Zr", "8a", 0.125, 0.125, 0.125], ["V", "16d", 0.5, 0.5, 0.5]], "relaxed_in": "revPBE", "starting_structure": "a measured one from the Crystallography Open Database"}, "values": {"longitudinal_sound_speed_of_a_polycrystal_in_km/s": 4.71, "shear_sound_speed_of_a_polycrystal_in_km/s": 0.95, "Debye_mean_of_the_sound_speeds_in_km/s": 1.08, "highest_sound_speed_in_any_direction_in_km/s": 4.78, "lowest_sound_speed_in_any_direction_in_km/s": 0.82, "acoustic_impedance_of_a_polycrystal_in_MRayl": 29.9, "Debye_temperature_from_the_elastic_constants_in_K": 125, "least_lattice_thermal_conductivity_at_300_K_by_Cahill's_model_in_W/(m_K)": 0.51, "lattice_thermal_conductivity_at_300_K_by_Slack's_formula_in_W/(m_K)": null}, "notes_on_the_results": {"notes": ["Sound, from the elastic constants by the DFT code's revPBE: in a polycrystal 4.71 km/s lengthwise and 0.95 in shear, from a bulk modulus of 133 GPa, a shear modulus of 5.7 GPa and a density of 6.34 g/cm³. Its acoustic impedance is 29.9 MRayl.", "The three waves' speeds in km/s are 4.78, 0.82 and 0.82 along a. Over all directions they range from 0.82 to 4.78.", "Debye temperature: 125 K, from a mean speed of 1.08 km/s, which is over the single crystal's directions and weights the slowest waves most.", "Cahill's model gives 0.51 W/(m K) at 300 K for the conductivity that its lattice would have as a glass, which is roughly the least that it could have.", "In revPBE it is a metal, whose electrons carry and scatter heat, so Slack's estimate is left out."]}, "run_times": {"this_calculation": ["revPBE relaxation in a fixed cell for the elastic constants, 2 runs (6 atoms, 13×13×13 k-mesh, 3 steps): 11 to 18 s each on 16 vCPUs (AMD EPYC)."]}}